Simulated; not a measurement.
{"guest": "I", "face": "Pd(100)", "about": "I in place of Pd, from the face inwards. That bears on whether it gathers at the face of a growing film of Pd, or is buried in it.", "method": "Plane-wave PAW DFT in VASP 6.6.1, with its usual datasets at 450 eV. rev-vdW-DF2 made the structures, from the proposals of the learned potential PET-MAD. RPBE, BEEF-vdW and r²SCAN+rVV10 are single points on those, with all lengths scaled to each one's own lattice. The face is an ideal one, in a small cell with no other defect, and energies are electronic unless they say otherwise. The slab is Pd48, 9.7 Å thick with its lowest 16 atoms held, in a cell of 0.61 nm² by 23.3 Å. Its k-mesh is 3×3 for structures and 5×5 for energies, which are extrapolated from a Gaussian smearing of 0.2 eV, and have a dipole correction. The slab's runs have no spin, and each state was tested for a magnet from one start in rev-vdW-DF2. Against rev-vdW-DF2's, lengths are +1.8% in RPBE, +1.8% in BEEF-vdW, -0.3% in r²SCAN+rVV10. The guest is counted from HI less ½ H2, in the gas, and the atom that it replaces from solid Pd.", "search": "One Pd atom was replaced in each of 3 of its planes. At each site, PET-MAD relaxed 32 starts up to 1.5 Å off the site, and DFT the lowest one or two that stayed within 2.4 Å of it and left the other atoms on theirs. Any structure in which whole planes of the film had slid was set aside, even if lower, since these values are for the unfaulted film. The guest may be lower between the atoms, on top of the face, or where a neighbour has filled the site, none of which is sought here, and nor is any barrier.", "known_errors": ["Our check against measurements, mostly quoted ones, had only lone atoms in pure metals, with no halogen and only two on a lattice site. It added the interstitials' zero-point energies. For the deepest H's energy against the enthalpy of solution in the bulk, in 14 cases (H), rev-vdW-DF2 was off by a mean 0.11 eV (24% of their mean size), and by 21% in the changes between them, which met our mark. The first figure is 42% in RPBE, 52% in BEEF-vdW and 23% in r²SCAN+rVV10. For the face's state against the deepest, beside the enthalpy of segregation, in 15 cases (C, S, Si and H), rev-vdW-DF2 was off by a mean 0.29 eV (23% of their mean size), and by 56% in the changes between them, which missed our mark. The first figure is 25% in RPBE, 25% in BEEF-vdW and 30% in r²SCAN+rVV10. Those on a lattice site were off by 0.70 eV (50%) and 0.75 eV (79%), against measurements that we had marked beforehand as weak.", "In random samples, the differences between a case's states and tops moved by a mean 0.01 eV (1% of their mean size) and at most 0.10 eV, in 174 cases, with two more k-points each way in rev-vdW-DF2. Lone atoms' formation energies then moved by a mean 0.01 eV (1% of their mean size) and at most 0.14 eV, in 171 cases. The Bader charges' grid wasn't tested.", "Our DFT code, a second code with its own datasets, differed on the energies between states and tops by a mean 0.02 eV (1% of their mean size) and at most 0.14 eV, in 122 cases, and in r²SCAN+rVV10 by a mean 0.02 eV (1% of their mean size) and at most 0.15 eV, in 122 cases. It didn't repeat the formation energies.", "On lattice sites, a larger slab moved those differences in rev-vdW-DF2 by a mean 0.11 eV (13% of their mean size) and at most 0.53 eV, in 18 cases, and the formation energies by a mean 0.09 eV (5% of their mean size) and at most 0.59 eV, in 20 cases.", "Between the atoms, a larger slab moved those differences in rev-vdW-DF2 by a mean 0.08 eV (4% of their mean size) and at most 0.37 eV, in 9 cases, and the formation energies by a mean 0.05 eV (4% of their mean size) and at most 0.20 eV, in 9 cases.", "With three times the starts, on the same potential, 1 of 119 states and 1 of 15 tops were new or over 0.05 eV lower."], "sites": [{"site_under_the_outermost_atoms_Å": 0.0, "the_guest_lies": "beside or over the vacancy, rather than in it", "formation_energy_eV": {"rev-vdW-DF2": -1.91, "RPBE": -1.09, "BEEF-vdW": -1.5, "r²SCAN+rVV10": -1.97, "range": "0.88 eV, 54% of their mean size", "signs": "agree"}, "energy_over_that_at_3.9_Å_eV": {"rev-vdW-DF2": -2.01, "RPBE": -1.83, "BEEF-vdW": -1.7, "r²SCAN+rVV10": -2.26, "range": "0.56 eV, 29% of their mean size", "signs": "agree"}, "in_rev-vdW-DF2": {"move_off_the_site_Å": 0.91, "height_over_the_clean_face's_outermost_atoms_Å": 0.91, "nearest_neighbours_Å": {"Pd": [2.83, 2.84, 2.84, 2.84]}, "bader_charge_e": 0.01, "largest_move_of_a_film_atom_Å": 0.07, "it_and_its_neighbours_Å": "I 0.00 0.00 0.91; Pd 1.90 -1.90 0.02; Pd 1.90 1.91 0.02; Pd -1.91 -1.90 0.02; Pd -1.91 1.90 0.02"}}, {"site_under_the_outermost_atoms_Å": 1.9, "the_guest_lies": "in the site", "formation_energy_eV": {"rev-vdW-DF2": -0.03, "RPBE": 0.59, "BEEF-vdW": 0.11, "r²SCAN+rVV10": 0.11, "range": "0.62 eV, 295% of their mean size", "signs": "too near zero to tell"}, "energy_over_that_at_3.9_Å_eV": {"rev-vdW-DF2": -0.13, "RPBE": -0.14, "BEEF-vdW": -0.09, "r²SCAN+rVV10": -0.18, "range": "0.09 eV, 67% of their mean size", "signs": "agree"}, "in_rev-vdW-DF2": {"move_off_the_site_Å": 0.55, "height_over_the_clean_face's_outermost_atoms_Å": -1.39, "nearest_neighbours_Å": {"Pd": [2.64, 2.64, 2.64, 2.64, 2.8, 2.8, 2.8, 2.8, 3.17, 3.17, 3.17, 3.17]}, "bader_charge_e": 0.45, "largest_move_of_a_film_atom_Å": 0.25, "it_and_its_neighbours_Å": "I 0.00 0.00 -1.39; Pd -2.11 0.00 0.20; Pd 0.00 -2.11 0.20; Pd 0.00 2.11 0.20; Pd 2.11 0.00 0.20; Pd -1.95 -1.95 -1.91; Pd -1.95 1.95 -1.91; Pd 1.95 1.95 -1.91; Pd 1.95 -1.95 -1.91; Pd 0.00 -1.96 -3.88; Pd -1.96 0.00 -3.88; Pd 0.00 1.96 -3.88; Pd 1.96 0.00 -3.88"}}, {"site_under_the_outermost_atoms_Å": 3.9, "the_guest_lies": "in the site", "formation_energy_eV": {"rev-vdW-DF2": 0.1, "RPBE": 0.73, "BEEF-vdW": 0.2, "r²SCAN+rVV10": 0.29, "range": "0.63 eV, 191% of their mean size", "signs": "agree"}, "in_rev-vdW-DF2": {"move_off_the_site_Å": 0.11, "height_over_the_clean_face's_outermost_atoms_Å": -3.77, "nearest_neighbours_Å": {"Pd": [2.8, 2.8, 2.8, 2.8, 2.8, 2.81, 2.81, 2.81, 2.86, 2.86, 2.86, 2.86]}, "bader_charge_e": 0.39, "largest_move_of_a_film_atom_Å": 0.13, "it_and_its_neighbours_Å": "I 0.00 0.00 -3.77; Pd 0.00 1.99 -1.81; Pd 0.00 -1.99 -1.81; Pd 1.99 0.00 -1.81; Pd -1.99 0.00 -1.81; Pd 1.98 -1.98 -3.83; Pd 1.98 1.98 -3.83; Pd -1.99 -1.98 -3.83; Pd -1.98 1.98 -3.83; Pd 0.00 -1.98 -5.84; Pd 1.98 0.00 -5.84; Pd -1.98 0.00 -5.84; Pd 0.00 1.98 -5.84"}}], "run_times": ["rev-vdW-DF2 single points on a crystal at several volumes in VASP (1 atoms): 374 s on 16 vCPUs (AMD EPYC).", "RPBE single points on a crystal at several volumes in VASP (1 atoms): 25 s on 16 vCPUs (AMD EPYC).", "BEEF-vdW single points on a crystal at several volumes in VASP (1 atoms): 225 s on 16 vCPUs (Intel Xeon).", "r²SCAN+rVV10 single points on a crystal at several volumes in VASP (1 atoms): 84 s on 16 vCPUs (AMD EPYC).", "a search with the learned potential PET-MAD, 4 runs (48 atoms): 45 to 100 s each on 16 vCPUs (AMD EPYC).", "rev-vdW-DF2 relaxation of a slab in VASP, with the learned potential PET-MAD choosing the steps, 6 runs (48 atoms): 507 to 1,396 s each on 16 vCPUs (AMD EPYC, Intel Xeon).", "rev-vdW-DF2 single point on a slab in VASP, with Bader's charges by critic2, 5 runs (48 atoms): 494 to 958 s each on 16 vCPUs (AMD EPYC, Intel Xeon).", "RPBE, BEEF-vdW and r²SCAN+rVV10 single points on a slab in VASP, 4 runs (48 atoms): 2,596 to 3,527 s each on 16 vCPUs (AMD EPYC, Intel Xeon).", "rev-vdW-DF2 test for spin in VASP, 4 runs (48 atoms): 1,107 to 2,278 s each on 16 vCPUs (AMD EPYC, Intel Xeon).", "rev-vdW-DF2 relaxation of a molecule, and its single points in four functionals, in VASP, 2 runs (2 atoms): 132 to 291 s each on 16 vCPUs (AMD EPYC, Intel Xeon)."]}